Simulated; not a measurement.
{"formula": "Sc3Se4", "space_group": "Cmmm", "property": "surface energy and work function", "of": {"face": "(1 1 0)", "termination": "half a plane of Sc, with 2 Se at 1.57 Å beneath it as cut"}, "method": {"name": "r²SCAN on a slab", "program": "dft", "known_error": "In our r²SCAN tests, work functions were 0.2 eV too low on average and up to 0.7 (37 faces of 16 crystals), and five elements' mean surface energies within 21% of measurement; compounds' are untested."}, "notes": ["The surface stress is rough: in our test on one face of a metal, it went from 0.8 to 1.9 N/m with the mesh and the thickness.", "The cut leaves half of one plane on each side, and a face that ends in a whole plane can have very different values.", "The cut breaks 11.8 Sc–Se (2.68 to 2.73 Å) bonds per nm², for the two new faces together.", "The slab is bare and stoichiometric. A learned potential (PET-OMat) chose its cut and starting positions, from which r²SCAN relaxed it. A reconstruction may have been missed, and no other thickness was tried."], "structure": {"cell": {"a": 7.744, "b": 10.703, "c": 3.845}, "sites": [["Sc", "2a", 0, 0, 0], ["Sc", "4f", 0.25, 0.25, 0.5], ["Se", "4h", 0.2457, 0, 0.5], ["Se", "4i", 0, 0.255, 0]], "relaxed_in": "r²SCAN", "starting_structure": "a calculated one, made by putting other elements into a structure from the Materials Project or the Crystallography Open Database and relaxing it with the learned potential PET-OMat", "slab": {"atoms": 28, "thickness_A": 12.5, "surface_cell": {"a": 7.64, "b": 7.64, "gamma": 60.4}}}, "values": {"surface_energy_J_per_m2": 0.78, "work_function_eV": 2.37, "tensile_surface_stress_averaged_over_directions_N_per_m": -0.6, "outer_atoms_move_out_from_slab_middle_A": {"Sc": -0.55}}, "ground_state": {"method": "r²SCAN", "program": "dft", "energy_above_hull_meV_per_atom": 0, "magnetic_order": "none"}, "run_times": {"this_property": ["The learned potential PET-OMat, first guess at the structure, which DFT may not use (7 atoms): 8 s on 4 vCPUs (Intel Xeon).", "The learned potential PET-OMat, screening and relaxations of candidate slabs, 3 runs (at most 112 atoms): from 43 s (1 face) to 2.3 min (13 faces) on 16 vCPUs, summing to 4.2 min.", "r²SCAN relaxation in a fixed cell (28 atoms, 25 k-points, cell with vacuum, 5 steps): 66 s on 4 vCPUs (AMD EPYC 9R45).", "r²SCAN single point, 3 runs: from 58 s (28 atoms, 64 k-points, cell with vacuum) to 1.7 min (7 atoms, 1,536 k-points) on 4 vCPUs, summing to 3.9 min.", "r²SCAN relaxation in a fixed cell, 3 runs (cell with vacuum): from 27 s (28 atoms, 25 k-points, 5 steps) to 69 s (42 atoms, 30 k-points, 4 steps) on 16 vCPUs (AMD EPYC), summing to 2.1 min.", "r²SCAN single point, 5 runs: from 17 s (7 atoms, 1,365 k-points) to 65 s (42 atoms, 60 k-points, cell with vacuum) on 16 vCPUs, summing to 3.1 min.", "Together these used 2.8 vCPU-hours.", "These runs were for 4 cuts of its faces together."]}}